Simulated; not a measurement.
{"formula": "TiPN3", "space_group": "Amm2", "property": "electric field gradients and quadrupole couplings", "method": {"name": "r²SCAN", "program": "dft", "known_error": "In our tests on 74 crystals, 83 quadrupole couplings of various elements lay typically 10% from the measured ones, and within 25% four times in five, though small ones can be far off."}, "notes": ["The gradients are for atoms at rest. Vzz is the tensor's principal value of largest size. A coupling is the size of eQVzz/h, for the isotope's tabulated quadrupole moment Q (Stone, IAEA, INDC(NDS)-0833, 2021). A site's number counts its element's sites in the structure's order."], "caution": "Some of these results are doubtful; see the notes after them.", "structure": {"cell": {"a": 2.825, "b": 5.312, "c": 8.491}, "sites": [["Ti", "2a", 0, 0, 0], ["P", "2b", 0.5, 0, 0.3471], ["N", "2a", 0, 0, 0.2353], ["N", "4e", 0.5, 0.2452, 0.9485]], "relaxed_in": "r²SCAN", "starting_structure": "a calculated one from the Alexandria database"}, "values": {"sites": {"Ti": {"Vzz_1e21_V_per_m2": 8.79, "asymmetry": 0.3, "isotope": "49Ti", "quadrupole_coupling_size_MHz": 52.5, "highest_NQR_line_MHz": 11.1}, "P": {"Vzz_1e21_V_per_m2": -4.64, "asymmetry": 0.22}, "N1": {"Vzz_1e21_V_per_m2": -6.85, "asymmetry": 0.81, "Vzz_axis": "along b", "isotope": "14N", "quadrupole_coupling_size_MHz": 3.38, "highest_NQR_line_MHz": 3.22}, "N2": {"Vzz_1e21_V_per_m2": 3.13, "asymmetry": 0.33, "Vzz_axis": "towards a neighbouring P", "isotope": "14N", "quadrupole_coupling_size_MHz": 1.55, "highest_NQR_line_MHz": 1.29}}}, "ground_state": {"method": "r²SCAN", "program": "dft", "energy_above_hull_meV_per_atom": 124, "magnetic_order": "none"}, "notes_on_the_results": {"notes": ["By Löwdin's projections, N1's p orbital along the axis of Vzz holds 1.69 electrons, and the two across it 1.38 each on average; N2's p orbital along the axis of Vzz holds 1.35 electrons, and the two across it 1.52 each on average. These counts move charge from anions to cations, so they compare only between sites with like neighbours, and to about 0.03 electron. In our tests such counts followed large changes of a gradient, but not always those of about 10%.", "Where the asymmetry is near 1, Vzz's sign and axis say little.", "The remaining notes are on the crystal's structure and ground state.", "The crystal lies 124 meV per atom above another structure of this formula, one from our own calculations in space group C2/c.", "At its size, the gap in r²SCAN is typically 20 to 40% too narrow, by our tests, and can be under half the real one."]}, "run_times": {"this_property": ["r²SCAN single point with electric field gradients (5 atoms, 600 k-points): 9 s on 4 vCPUs (AMD EPYC).", "r²SCAN single point (5 atoms, 600 k-points): 7 s on 4 vCPUs (AMD EPYC).", "Together these used 64 vCPU-seconds."]}}